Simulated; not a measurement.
{"step": "Hf(NH)Cl4* + H* → Hf(NH)Cl3* + HCl*", "face": "HfN(100)", "about": "Part of a network of reactions for the thermal atomic layer deposition of HfN on itself. The slab was cut from the crystal at rev-vdW-DF2's lattice (a = 4.529 Å), and is 6.9 Å thick, with its lowest 50% of atoms held and Hf and N outermost. In rev-vdW-DF2 it had the lowest surface energy of 6 endings with the film's own formula, of 6 low-index faces that aren't polar, each in its smallest cell. In rev-vdW-DF2's tests of this slab with Cl, CO and an adatom, a finer k-mesh than the energies' moved an energy of adsorption by up to 0.02 eV (1.1%), a wider cell (where the site was the same) by 0.01 eV (0.6%), and more held layers by 0.07 eV (3.0%), where the percentages are of those energies' mean size. Its low work function can bring the program's warning of density in the vacuum, but 7.5 Å more vacuum moved the energies of NH₃, NH₂ and Br by at most 0.001 eV (0.1% of their binding). Vibrations are taken on a rigid slab, so by the reduced mass the stretch of a bond to one of its N, other than H's, can be a quarter or more too low.", "method": "Plane-wave PAW DFT in our DFT code. rev-vdW-DF2 made the structures and vibrations, from starts that learned potentials proposed, and r²SCAN+rVV10, optB88-vdW and RPBE are single points on those structures. optB88-vdW is close kin to rev-vdW-DF2, so their agreement shows little, and RPBE has no dispersion, so it binds large fragments too weakly. A star marks what is adsorbed. Each fragment is alone in its cell on a clean face, where a film that grows is crowded and rough. Energies are electronic, with no zero-point energy unless they say so. The slab is Hf40N40, with its lowest 40 atoms held, in a cell of 1.03 nm² by 25 Å, with a dipole correction. Its k-mesh is 2×2 shifted for structures and 3×3 for energies, which are extrapolated from a Gaussian smearing of 0.2 eV. Each energy had a search for lower electronic states. rev-vdW-DF2's also tested for a magnet, and the other methods have spin only where it found one. Wavenumbers are with the slab held still, so by the reduced mass the stretch of a bond to one of its atoms is too low, by up to about half where that atom is much the lighter. Reactants and products are each at their lowest found, and apart, from runs that aren't among those timed here. Atoms count as bonded within 1.22 times the sum of their covalent radii plus 0.1 Å, and hollows of different stacking aren't told apart.", "search": "The learned potential PET-MAD began 36 scans and 80 guesses with the bonds half made, and refined the lowest, which it also tried at 24 other places. Another learned potential climbed from 32 copies of the lowest tops. DFT tried 1 of the lowest paths, and a lower one may exist. Moves between sites and conformers are taken to be faster than the step. One calculator jumped between all these structures, which is the likely cause of any warning on its trajectory's energy.", "known_errors": ["Against 15 barriers of small molecules on Ru, Rh, Ir and NiAl, derived from measurements (three are those of functionals that match molecular beams, one of them RPBE), the mean absolute error was 0.41 eV (46% of the mean size) in rev-vdW-DF2, 0.50 (55%) in r²SCAN+rVV10, 0.35 (39%) in optB88-vdW and 0.16 (18%) in RPBE. On average rev-vdW-DF2 put the 7 from the gas 0.56 eV (77%) too low, the 5 splittings on the surface 0.29 eV (31%) too low and the 3 recombinations 0.28 eV (22%) too high. In rev-vdW-DF2, 29 differences between them of over 0.2 eV (0.87 on average) were 58% off, and 86% had the right sign. So rev-vdW-DF2 missed our pass mark (0.2 eV and 25%, with differences under 50% off and 85% right in sign). RPBE met it. Trends between faces are barely tested. No measured case had a halogen, a precursor or a large ligand, or was on Mo or a silicide.", "In all 26 whole reactions that were checked against tabulated enthalpies (of metal halides, carbonyls and RuO₄), all four methods put the way from the gaseous precursor to the film too far uphill, by a mean 1.6 to 1.9 eV a molecule (47% to 57% of the mean size). Their spread doesn't show this error, and how it's shared among the steps is unknown.", "A random 162 steps were searched again on PET-MAD alone, about three times as hard and from another seed. In rev-vdW-DF2 its top was over 0.1 eV lower (about 14% of a typical barrier) in 24, and that much higher in 11. Only 10 of the lower ones were converged saddles that lead to the products, and those were at most 0.5 eV lower.", "As a test of the program alone, VASP made r²SCAN+rVV10 single points on the same structures for 1099 steps of smaller fragments without spin. Its barriers differed from our DFT code's by a mean 0.004 eV (0.6% of their mean size), and by at most 0.03."], "outcome": "On the lowest proposed path DFT couldn't converge this step's saddle, so the barrier is only an estimate, which may be too high or too low. The top is no stationary point: DFT relaxed it with its reacting coordinates held where PET-MAD's path was highest, and with springs on any other bond within the adsorbate that was about to part. ", "in_rev-vdW-DF2": {"apart": {"Hf(NH)Cl4*": "Hf to 4 Hf and 1 N; Cl to 1 Hf (×3); N to 1 Hf", "H*": "H to 1 Hf", "Hf(NH)Cl3*": "Hf to 4 Hf and 1 N; Cl to 1 Hf (×3); N to 1 Hf"}, "at_the_top": {"bonds_to_the_slab_Å": {"Hf1–N(s)": [2.26], "Hf1–Hf(s)": [3.13, 3.39, 3.39, 3.58], "Cl3–Hf(s)": [2.57], "Cl4–Hf(s)": [2.56], "N6–Hf(s)": [2.12]}, "own_bonds_Å": {"Hf1–Cl2": 2.39, "Hf1–Cl3": 2.54, "Hf1–Cl4": 2.54, "Hf1–N6": 1.96, "N6–H7": 1.02, "Cl5–H8": 1.34}, "bader_charge_e": -1.05, "bader_charges_e": {"Hf1": 2.14, "Cl2": -0.65, "Cl3": -0.7, "Cl4": -0.69, "Cl5": -0.45, "N6": -1.41, "H7": 0.37, "H8": 0.34}, "work_function_eV": {"clean": 2.87, "with_it": 4.51}, "d_band_centre_of_the_bonded_atoms_when_clean_eV": 1.44, "largest_move_of_a_slab_atom_Å": 0.22, "wavenumbers_cm-1": "80i 14i 36 56 67 72 82 104 106 124 222 224 227 257 257 329 423 433 480 514 634 659 2006 3438", "structure_Å": "Hf1 0.00 0.00 2.43; Cl2 -0.61 0.30 4.72; Cl3 0.84 2.39 2.52; Cl4 -1.40 -2.12 2.52; Cl5 -4.02 1.09 2.74; N6 1.74 -0.87 2.19; H7 2.40 -1.17 2.90; H8 -4.21 1.79 1.61; Hf(s) 1.85 -0.93 0.08; Hf(s) -1.26 -1.96 -0.04; Hf(s) 0.81 2.18 -0.04; Hf(s) -2.27 1.12 -0.10; N(s) -0.21 0.10 0.18"}}, "notes": ["HCl* has no energy, as it relaxed to Cl* + H*."], "run_times": ["a search for a fragment's poses with the learned potential PET-MAD (87 atoms): 410 s on 16 vCPUs (AMD EPYC).", "a search for a step's saddles with the learned potential PET-MAD (88 atoms): 3,281 s on 16 vCPUs (Intel Xeon).", "rev-vdW-DF2 search for a saddle and its ends in our DFT code, with the learned potential PET-MAD choosing the steps, 2 runs (88 atoms): 1,000 to 3,625 s each on 16 vCPUs (Intel Xeon).", "rev-vdW-DF2 relaxation of a slab in our DFT code (80 atoms): 41 s on 16 vCPUs (AMD EPYC).", "rev-vdW-DF2 single point on a slab in our DFT code, with a search for lower electronic states, 3 runs (80 to 88 atoms): 50 to 726 s each on 16 vCPUs (AMD EPYC, Intel Xeon).", "r²SCAN+rVV10 single point on a slab in our DFT code, with a search for lower electronic states, 2 runs (80 to 88 atoms): 185 to 296 s each on 16 vCPUs (AMD EPYC, Intel Xeon).", "optB88-vdW single point on a slab in our DFT code, with a search for lower electronic states, 2 runs (80 to 88 atoms): 68 to 106 s each on 16 vCPUs (AMD EPYC).", "RPBE single point on a slab in our DFT code, with a search for lower electronic states, 2 runs (80 to 88 atoms): 60 to 133 s each on 16 vCPUs (AMD EPYC, Intel Xeon).", "searches for saddles and their ends with a learned potential, and not DFT (88 atoms): 41 s on one shared H100.", "rev-vdW-DF2 force constants of an adsorbate by finite differences in our DFT code, 2 runs (88 atoms): 443 to 1,466 s each on 16 vCPUs (AMD EPYC, Intel Xeon)."]}